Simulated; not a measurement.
{"formula": "C8H20BiCuI5N", "space_group": "P-1", "property": "spin–orbit splittings at the band edges", "method": {"name": "r²SCAN with spin–orbit coupling", "program": "dft", "known_error": "In our tests on 11 semiconductors with no atom heavier than tellurium, r²SCAN's split-off energies were typically 5% under the measured ones (in Carrier and Wei, arXiv:cond-mat/0403409), while its gaps are usually too narrow, and its spin splittings have had only one test against measurement (Sakano et al., arXiv:1205.3005)."}, "notes": ["The bands, and so the gap, were made self-consistent with spin–orbit coupling, with no atom moved.", "The crystal has an inversion, which with time reversal keeps every level twofold, so no band's spins are split.", "Coordinates of k are in the reciprocal axes of the conventional cell.", "The remaining notes are on the crystal's structure and ground state.", "r²SCAN binds monovalent Cu in halides too weakly against divalent Cu and the metal, by 0.3 to 0.5 eV for each Cu atom in our tests against measurement. So it makes the real CuCl, CuBr and CuI unstable, and halides with less Cu too stable.", "r²SCAN+rVV10 puts Cu's and Ag's filled d levels too high, so such a compound's gap is typically 0.6 to 1.1 eV too narrow, and can close.", "With spin–orbit coupling a gap in r²SCAN+rVV10 is usually too narrow, so it needn't be nearer the real one than the gap without."], "caution": "The crystal's structure or ground state is in some doubt; see the notes after the results.", "structure": {"cell": {"a": 8.469, "b": 10.606, "c": 11.22, "alpha": 91.68, "beta": 100.03, "gamma": 98.59}, "sites": [["N", "2i", 0.2215, 0.0778, 0.31], ["H", "2i", 0.0066, 0.0477, 0.3801], ["H", "2i", 0.0636, 0.8026, 0.7766], ["H", "2i", 0.0334, 0.9614, 0.1913], ["H", "2i", 0.0592, 0.7324, 0.6322], ["H", "2i", 0.0534, 0.8729, 0.421], ["H", "2i", 0.102, 0.315, 0.292], ["H", "2i", 0.1016, 0.1112, 0.138], ["H", "2i", 0.1189, 0.8038, 0.2968], ["H", "2i", 0.1617, 0.1638, 0.4633], ["H", "2i", 0.1759, 0.9398, 0.02], ["H", "2i", 0.2177, 0.7876, 0.4446], ["H", "2i", 0.2884, 0.8833, 0.1483], ["H", "2i", 0.3179, 0.246, 0.2357], ["H", "2i", 0.328, 0.0148, 0.4754], ["H", "2i", 0.3538, 0.0352, 0.0957], ["H", "2i", 0.3671, 0.3125, 0.4561], ["H", "2i", 0.3869, 0.9486, 0.3462], ["H", "2i", 0.45, 0.1324, 0.2642], ["H", "2i", 0.4496, 0.6824, 0.5975], ["H", "2i", 0.4878, 0.1912, 0.4907], ["Bi", "2i", 0.3702, 0.3759, 0.8223], ["Cu", "2i", 0.1525, 0.55, 0.048], ["C", "2i", 0.0163, 0.2328, 0.3085], ["C", "2i", 0.0976, 0.1298, 0.3725], ["C", "2i", 0.1412, 0.0285, 0.1824], ["C", "2i", 0.1598, 0.8539, 0.3856], ["C", "2i", 0.2481, 0.9688, 0.1097], ["C", "2i", 0.2837, 0.972, 0.3838], ["C", "2i", 0.3639, 0.1811, 0.3021], ["C", "2i", 0.4448, 0.2532, 0.4204], ["I", "2i", 0.079, 0.3116, 0.9677], ["I", "2i", 0.1627, 0.4426, 0.6075], ["I", "2i", 0.3176, 0.0962, 0.7496], ["I", "2i", 0.3164, 0.5622, 0.2717], ["I", "2i", 0.3734, 0.6652, 0.9249]], "relaxed_in": "r²SCAN+rVV10", "starting_structure": "a measured one from the Crystallography Open Database"}, "values": {"r²SCAN_gap_without_the_coupling_eV": 2.13, "r²SCAN_gap_with_the_coupling_eV": 1.32, "valence_top_at": "zone-boundary point k = (0, 0.5, 0)", "conduction_bottom_at": "near k = (0.06, −0.44, 0.4)", "valence_spin_splitting_meV": 0, "valence_spin_splitting_coefficient_α_eV_Å": 0, "conduction_spin_splitting_meV": 0, "conduction_spin_splitting_coefficient_α_eV_Å": 0}, "ground_state": {"method": "r²SCAN+rVV10", "program": "dft", "energy_above_hull_meV_per_atom": 55, "magnetic_order": "none"}, "notes_on_the_results": {"notes": ["Without the coupling, neither edge is a threefold level that lies clear of the other bands, so no split-off energy is given.", "The remaining notes are on the crystal's structure and ground state.", "The ground state's band edges weren't searched for again with spin–orbit coupling, so its gap with that may be too wide."]}, "run_times": {"this_property": ["r²SCAN single point, 2 runs (72 atoms): 22 s (12 k-points) and 33 s (45 k-points) on 16 vCPUs (Intel Xeon).", "r²SCAN single point with band energies, 3 runs (72 atoms, 12 k-points): from 26 s (bands at 30 k-points) to 60 s (bands at 78 k-points) on 16 vCPUs (Intel Xeon), summing to 2.1 min.", "r²SCAN+SOC single point with band energies (72 atoms, 12 k-points, with a search for the band edges over many further k-points): 89 s on 16 vCPUs (Intel Xeon).", "Together these used 71 vCPU-minutes."]}}